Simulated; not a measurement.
{"formula": "Cu2HgSiSe2S2", "space_group": "Fmm2", "property": "point defect", "of": {"defect": "S on Se's site"}, "method": {"name": "r²SCAN supercell at one k-point, searched from several starting structures in PBEsol, corrected for its size, and set against HSE06's band edges", "program": "VASP 6.6.1, with our DFT code for the band edges and the permittivity, and pydefect 0.10.1 for the correction"}, "notes": ["Charges from +2 to −2 were calculated, in a supercell of 48 atoms whose images lie 10.3 Å apart. There, at one mean-value k-point, away from Γ, VASP relaxed 15 defect structures with PBEsol, and then, with r²SCAN, the best at each charge that the defect held. A relaxation stops, often at its first step in the second functional, once it is predicted to gain under 4 meV more in the first or 8 meV in the second, and that gain is counted. One that runs out of steps may have up to 50 meV left. The size correction (after Kumagai and Oba) uses a static permittivity of 10.9 to 17.2 by axis, from our DFT code's perturbation theory with r²SCAN. That functional gives this crystal a direct gap of only 0.53 eV, so the permittivity is a rough one, from a coarse k-mesh that avoids the points of high symmetry.", "An electron that might trap itself beside it wasn't sought. Only the nearest neighbours are listed, so longer bonds may be left out.", "The remaining notes are on the crystal's structure and ground state.", "r²SCAN puts Cu's and Ag's filled d levels too high, so such a compound's gap is typically 0.6 to 1.1 eV too narrow, and can close."], "values": {"host_band_gap_eV": 1.32, "stable_charges": [0], "transition_levels": [], "formation_energy_with_fermi_level_at_valence_band_top_eV": {"0": 0.09}, "formation_energy_with_fermi_level_in_mid_gap_eV": 0.09, "growth_for_these_energies": {"favours_the_defect": "most", "chemical_potentials_from_elements_at_0_K_eV": {"S": -0.88, "Se": -0.52}, "in_equilibrium_with": ["the phases into which the crystal would decompose, in its place", "elemental Hg", "solid HgSe from the Materials Project", "solid Cu₅Si₂S₇ (structure by analogy)", "solid Hg₂SiSe₄ (structure by analogy)", "solid Cu₂HgSiSe₄ from the Materials Project"]}}, "structure": {"cell": {"a": 7.92, "b": 7.962, "c": 10.574}, "sites": [["Cu", "8b", 0.25, 0.25, 0], ["Hg", "4a", 0, 0, 0.2376], ["Si", "4a", 0, 0, 0.7272], ["Se", "8c", 0, 0.2195, 0.8681], ["S", "8d", 0.2167, 0, 0.6043]], "relaxed_in": "r²SCAN", "starting_structure": "a calculated one from the Open Quantum Materials Database"}, "ground_state": {"method": "r²SCAN", "program": "our DFT code", "energy_above_hull_meV_per_atom": 23, "magnetic_order": "none"}, "notes_on_the_results": {"notes": ["Aligned by the mean electrostatic potential, HSE06's valence-band top lies 0.66 eV below r²SCAN's, and its conduction-band bottom 0.12 eV above r²SCAN's, whose gap is 0.54 eV with the supercell's settings. These values leave out spin–orbit coupling, which hardly changes the ground state's gap. Unless it is said below, a deep level stays put while those edges move, so its depth changes by that edge's shift.", "The defect is neutral at every Fermi level, with no level in the gap.", "At a charge of 0, it has 1 Si at 2.15 Å, 2 Cu at 2.30 to 2.33 Å and 1 Hg at 2.58 Å, where Se had 1 Si at 2.30 Å, 2 Cu at 2.43 Å and 1 Hg at 2.63 Å.", "These energies put the crystal 23 meV per atom above its competing phases of other formulas, which is within the functional's error, so it is taken as level with them, which narrows the chemical potentials' range or fixes them."], "on_the_method": {"known_error": "This sort of defect wasn't checked systematically, but donors' levels deeper than 0.1 eV were 0.4 eV from measured ones on average, and anion vacancies' 0.6 eV; formation energies were 0.5 eV off for Schottky and Frenkel pairs, nearly all in halides, and a like calculation of neutral oxygen vacancies was 0.8 eV off."}}, "run_times": {"this_property": ["Our DFT code, r²SCAN single point (8 atoms, 4×4×4 k-mesh): 5 s on 4 vCPUs (AMD EPYC).", "Our DFT code, HSE06 single point with band energies (8 atoms, 5×5×5 k-mesh, bands at 2 k-points): 83 s on 16 vCPUs (AMD EPYC).", "Our DFT code, r²SCAN single point with band energies (8 atoms, 5×5×5 k-mesh, bands at 4 k-points): 11 s on 4 vCPUs (AMD EPYC).", "Our DFT code, r²SCAN DFPT permittivity and Born charges with their ground state (8 atoms, 4×4×4 k-mesh): 7.1 min on 4 vCPUs (AMD EPYC).", "Our DFT code, r²SCAN DFPT Γ-point phonons with their ground state (8 atoms, 4×4×4 k-mesh): 27 s on 16 vCPUs (AMD EPYC).", "pydefect, finite-size charge corrections, 12 runs: 2 to 4 s each on 4 vCPUs (AMD EPYC), summing to 30 s.", "Its runs, timed or not, include those on the perfect crystal, and any on an element, but not those behind its hull of competing phases."]}}